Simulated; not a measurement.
{"molecule": "SeCl(NH2)", "what": "The cross section and rate for the ionisation of amidochloroselenium by electrons, with its polarisability, in the gas", "formula": "H2ClNSe", "ligands": {"NH2": "amido"}, "about": "Each species is calculated as one molecule in vacuum, in its lowest form found. Molecules are chosen to fill series, and some have never been made.", "series": ["The ions of MCl(NH2), in the gas", "The ions of Se(NH2)X, in the gas", "The ions of SeClX, in the gas", "The ions of SeCl₂₋ₙ(NH2)ₙ, in the gas"], "method": {"structure": "The lowest form found of the neutral, a singlet, from starts that the learned potential OrbMol-v2 proposed. It was relaxed in ωB97X-D3(BJ), in PySCF.", "cross_section": "The binary-encounter-Bethe (BEB) model of Kim and Rudd (Phys. Rev. A 50, 3954), a formula with no fitted constant, on the binding and kinetic energies of Hartree–Fock orbitals from PySCF 2.15.1. Those are in def2-TZVP. The level with the largest share (94%) of the orbital that ωB97X-D3(BJ)'s ion lacks is moved to ωB97M-V's vertical ionisation energy, as is any that lies above that, and the others keep Hartree–Fock's energies, which are often too deep. The rates depend strongly on those levels, so they're rougher than the peak. It's the total over all the ions that a collision gives, but leaves out excitation followed by autoionisation. Orbitals of like energies are listed together. Atoms beyond Ne have that basis uncontracted, and SBKJC core potentials, after Huo and Kim (Chem. Phys. Lett. 319, 576). Ionisation from those cores is left out.", "on_G₀W₀'s_levels": "The same sum, on ωB97X-D3(BJ)'s orbitals in that basis, with their binding energies from PySCF's G₀W₀ (density-fitted, by analytic continuation), and with no level moved. Each estimates a band of the photoelectron spectrum, without spin–orbit coupling, though beyond about 20 eV a real band often breaks up into satellites. Levels that DFT puts deeper than 40 eV only keep DFT's energies, and are marked so. A level's make-up is Löwdin's, in the free atoms' orbitals.", "dipole_and_polarisability": "ωB97M-V without its VV10 term, in PySCF, with all electrons in x2c-TZVPPall and diffuse functions. The polarisability is the electronic part alone, from the dipole in small static fields."}, "checks_against_measurements": ["On 13 measured peak cross sections of main-group molecules (etchants, CO2 and halides of Si, Ga, Ge and Sn), BEB on Hartree–Fock's levels is off by a mean of 1.54 Å² (20.6%), and it misses the limits that were set beforehand (20% in values, 50% in their differences, and 85% of those with the right sign). Its mean signed error is -9.8%, and its largest is 3.71 Å². Its differences between related molecules are 38% off, and 10 of the 11 that are clearly not zero have the right sign. On those 13, BEB on G₀W₀'s levels is off by 22.7%, and misses the limits too. On 7 more (alcohols, oxides of nitrogen and C2H2), which are too few to judge, the two are off by 12.5% and 20.6%, or 16.1% and 19.5% with a rough value for SiMe4.", "The rates, and the cross sections away from the peak, aren't checked.", "On 240 measured photoelectron bands up to 20 eV, of 50 small closed-shell molecules with no metal (matched in order), G₀W₀ is off by a mean of 0.24 eV (1.6%) and at most 1.0 eV, which passes the limit of 3% that was set beforehand. On 58 measured first bands of closed shells, many with heavy atoms, G₀W₀ is off by a mean of 0.15 eV (1.3%) and at most 0.5 eV, which passes the limit of 3% that was set beforehand. Radicals' aren't checked.", "On 16 measured polarisabilities (of hydrides, halides, three metallocenes and OsO4), ωB97M-V is off by a mean of 0.31 Å³ (3.6%), which passes the limit of 6% that was set beforehand, as do its trends. It had no case like this one, so this counts as unchecked."], "vertical_ionisation_energy_eV": {"ωB97M-V": 9.12, "PBE0-D3(BJ)": 9.0, "r²SCAN-D4": 8.89, "B2GP-PLYP-D3(BJ)": 9.07, "CCSD(T)": 9.14}, "Hartree–Fock_orbitals_[binding_eV,kinetic_eV,electrons]": [[9.5, 20.1, 2, "moved to the ionisation energy"], [11.8, 36.3, 2], [12.3, 25.6, 2], [13.2, 21.1, 2], [14.3, 25.0, 2], [16.4, 29.8, 2], [19.1, 35.0, 2], [23.9, 21.3, 2], [29.7, 17.4, 2], [32.8, 41.5, 2], [424.5, 601.9, 2]], "BEB_cross_section_Å²": {"10 eV": 0.189, "12 eV": 0.634, "15 eV": 1.88, "20 eV": 4.09, "30 eV": 7.02, "50 eV": 9.29, "70 eV": 9.64, "100 eV": 9.2, "200 eV": 7.09, "500 eV": 4.06, "1000 eV": 2.43}, "its_peak": {"eV": 68, "Å²": 9.64}, "BEB_rate_coefficient_for_Maxwellian_electrons_m³_per_s": {"kT = 2 eV": {"value": 3.5e-16, "with_the_methods'_highest_and_lowest_ionisation_energies": [3.5e-16, 4e-16]}, "kT = 3 eV": {"value": 2.6e-15, "with_the_methods'_highest_and_lowest_ionisation_energies": [2.5e-15, 2.8e-15]}, "kT = 5 eV": {"value": 1.5e-14, "with_the_methods'_highest_and_lowest_ionisation_energies": [1.5e-14, 1.6e-14]}, "kT = 10 eV": {"value": 7.3e-14, "with_the_methods'_highest_and_lowest_ionisation_energies": [7.3e-14, 7.5e-14]}}, "on_G₀W₀'s_levels": {"G₀W₀_levels_[binding_eV,kinetic_eV,electrons,make-up]": [[9.1, 20.7, 2, "75% Se 4p, 22% Cl 3p"], [10.9, 38.1, 2, "60% N 2p, 37% Cl 3p"], [11.7, 26.7, 2, "72% Cl 3p"], [12.3, 21.0, 2, "77% Cl 3p, 21% Se 4p"], [13.4, 23.8, 2, "37% Se 4p, 29% Cl 3p"], [15.4, 30.0, 2, "37% N 2p, 26% Se 4p"], [17.9, 35.6, 2, "65% N 2p, 29% H 1s"], [21.5, 22.4, 2, "48% Se 4s"], [25.4, 19.4, 2, "71% Cl 3s"], [28.3, 39.6, 2, "49% N 2s"], [393.2, 601.4, 2, "100% N 1s", "DFT's"]], "BEB_cross_section_Å²": {"10 eV": 0.181, "12 eV": 0.74, "15 eV": 2.27, "20 eV": 4.73, "30 eV": 7.96, "50 eV": 10.3, "70 eV": 10.6, "100 eV": 10.1, "200 eV": 7.72, "500 eV": 4.39, "1000 eV": 2.63}, "its_peak": {"eV": 66, "Å²": 10.7}, "BEB_rate_coefficient_for_Maxwellian_electrons_m³_per_s": {"kT = 2 eV": 4.1e-16, "kT = 3 eV": 3e-15, "kT = 5 eV": 1.8e-14, "kT = 10 eV": 8.3e-14}, "agreement": "Its first level, at 9.14 eV, is within 1% of ωB97M-V's vertical ionisation energy. Its peak is 10% above that on Hartree–Fock's levels, and its rate at kT = 3 eV is 16% above theirs."}, "in_ωB97M-V": {"dipole_moment_D": 1.97, "mean_polarisability_Å³": 8.04}, "atoms_in_ωB97X-D3(BJ)_Å": "Se 0.000 0.000 0.000; Cl -0.133 1.171 -1.845; N 0.625 -1.582 -0.545; H 1.573 -1.572 -0.894; H -0.001 -2.111 -1.133", "run_times": ["ωB97X-D3(BJ) relaxations of a neutral species, with its vibrations, and its single points in four functionals and with spin–orbit coupling, and its ions at that structure, its Hartree–Fock orbitals and its dipole in small fields, in PySCF (5 atoms): 196 s on 4 vCPUs (AMD EPYC).", "ωB97X-D3(BJ) single points of a neutral and its cation, with the neutral's Hartree–Fock orbitals and G0W0 levels, in PySCF (5 atoms): 32 s on 4 vCPUs (AMD EPYC)."]}